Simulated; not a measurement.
{"fragment": "Mo(cyclo[CCHCHCHCHCH])(C6H6)", "formula": "MoC12H11", "abbreviations": {"C6H6": "benzene, C6H6"}, "face": "Mo(111)", "about": "Part of a network of reactions for the thermal atomic layer deposition of Mo on itself. The slab was cut from the crystal at rev-vdW-DF2's lattice (a = 3.149 Å), and is 9.7 Å thick, with its lowest 50% of atoms held. In rev-vdW-DF2 its surface energy is 8% above that of the lowest face that was tried, (110). In rev-vdW-DF2's tests of this slab with Cl, CO and an adatom, a finer k-mesh than the energies' moved an energy of adsorption by up to 0.03 eV (1.5%), a wider cell (where the site was the same) by 0.010 eV (0.6%), and more held layers by 0.06 eV (3.7%), where the percentages are of those energies' mean size.", "method": "Plane-wave PAW DFT. rev-vdW-DF2 made the structures and vibrations, from starts that learned potentials proposed, and r²SCAN+rVV10, optB88-vdW and RPBE are single points on those structures. optB88-vdW is close kin to rev-vdW-DF2, so their agreement shows little, and RPBE has no dispersion, so it binds large fragments too weakly. A star marks what is adsorbed. Each fragment is alone in its cell on a clean face, where a film that grows is crowded and rough. Energies are electronic, with no zero-point energy unless they say so. The slab is Mo108, with its lowest 54 atoms held, in a cell of 1.55 nm² by 27.5 Å, with a dipole correction. Its k-mesh is 2×2 shifted for structures and 2×2 shifted for energies, which are extrapolated from a Gaussian smearing of 0.2 eV. Each energy had a search for lower electronic states. rev-vdW-DF2's also tested for a magnet, and the other methods have spin only where it found one. Free molecules and solids were relaxed in rev-vdW-DF2 too, in cells and meshes of their own, and each method has one cutoff for them and the slab. Atoms count as bonded within 1.22 times the sum of their covalent radii plus 0.1 Å, and hollows of different stacking aren't told apart. Wavenumbers are with the slab held still, so by the reduced mass the stretch of a bond to one of its atoms is too low, by up to about half where that atom is much the lighter.", "search": "The learned potential PET-MAD relaxed 112 starts, which were made by docking it at random sites. It then tried 96 changes to the lowest. Another learned potential relaxed 144 more starts. DFT relaxed 4 of the proposed structures.", "known_errors": ["Against 9 binding energies of H, O and small molecules on Ru, Rh and Ir, derived from measurements, the mean absolute error was 0.33 eV (29% of the mean size) in rev-vdW-DF2, 0.49 (43%) in r²SCAN+rVV10, 0.33 (29%) in optB88-vdW and 0.29 (25%) in RPBE. In rev-vdW-DF2, all of them were too strong. RPBE's error is mostly that of NH₃ and two alkanes, which it binds too weakly or not at all. In rev-vdW-DF2, 7 differences between them of over 0.2 eV (0.61 on average) were 25% off, and 100% had the right sign. So rev-vdW-DF2 missed our pass mark (0.2 eV and 25%, with differences under 50% off and 85% right in sign). Trends between faces are barely tested. No measured case had a halogen, a precursor or a large ligand, or was on Mo or a compound.", "In all 26 whole reactions that were checked against tabulated enthalpies (of metal halides, carbonyls and RuO₄), all four methods put the way from the gaseous precursor to the film too far uphill, by a mean 1.6 to 1.9 eV a molecule (47% to 57% of the mean size). Their spread doesn't show this error, and how it's shared among the steps is unknown.", "A random 75 early fragments were searched again, about three times as hard and from another seed. In rev-vdW-DF2 that found a state over 0.1 eV lower (3% of a mean formation energy) in 6 of them, by at most 0.8 eV. The larger ones among them had had about 50 to 65 starts on PET-MAD, where later ones have 112."], "first_starts_that_became_something_else_on_PET-MAD": {"MoH(cyclo[CCCHCHCHCH])(C6H6)*": 5, "Mo(cyclo[CCHCHCHCHCH])2* + H*": 5, "Mo(cyclo[CCCHCHCHCH])(C6H6)* + H*": 4, "Mo(C6H6)* + cyclo[CCHCHCHCHCH]*": 4, "others": 8}, "formation_energy_eV": {"reaction": "Mo(solid) + 12 CH4(g) → Mo(cyclo[CCHCHCHCHCH])(C6H6)* + 18.5 H2(g)", "rev-vdW-DF2": 9.43, "r²SCAN+rVV10": 10.76, "optB88-vdW": 9.55, "RPBE": 13.67, "range": "4.24 eV, 39% of their mean size (1.33 eV without RPBE)", "signs": "agree"}, "in_rev-vdW-DF2": {"bonded": "Mo to 7 Mo; C to 2 Mo (×4); H to 1 Mo; C to 1 Mo (×5)", "bonds_to_the_slab_Å": {"Mo1–Mo(s)": [2.6, 2.66, 2.69, 2.88, 2.95, 3.1, 3.16], "C2–Mo(s)": [2.39, 2.52], "C4–Mo(s)": [2.25, 2.44], "H5–Mo(s)": [2.08], "C6–Mo(s)": [2.37], "C8–Mo(s)": [2.52], "C12–Mo(s)": [2.5], "C14–Mo(s)": [2.33, 2.52], "C15–Mo(s)": [2.47, 2.48], "C17–Mo(s)": [2.24], "C23–Mo(s)": [2.26]}, "own_bonds_Å": {"C2–C4": 1.46, "C4–C6": 1.46, "Mo1–C8": 2.49, "C6–C8": 1.45, "Mo1–C10": 2.19, "C8–C10": 1.44, "Mo1–C12": 2.43, "C2–C12": 1.47, "C10–C12": 1.44, "Mo1–C14": 2.18, "C14–C15": 1.48, "C15–C17": 1.46, "C17–C19": 1.43, "C19–C21": 1.39, "C14–C23": 1.46, "C21–C23": 1.43}, "bader_charge_e": -1.65, "bader_charges_e": {"Mo1": 0.55, "C2": -0.23, "C4": -0.28, "C6": -0.18, "C8": -0.18, "C10": -0.17, "C12": -0.24, "C14": -0.46, "C15": -0.22, "C17": -0.21, "C19": -0.06, "C21": -0.06, "C23": -0.2}, "work_function_eV": {"clean": 4.27, "with_it": 3.77}, "d_band_centre_of_the_bonded_atoms_when_clean_eV": -0.15, "largest_move_of_a_slab_atom_Å": 0.2, "wavenumbers_cm-1": "66 92 110 133 138 165 169 181 213 232 238 268 279 294 321 341 403 450 500 534 548 564 577 600 601 644 674 689 698 713 744 784 800 815 842 860 864 873 902 945 949 958 977 1008 1047 1084 1094 1110 1111 1164 1243 1256 1284 1311 1319 1329 1354 1356 1376 1403 1441 2546 2940 2983 2993 3000 3022 3031 3042 3047 3075 3090", "poses_and_their_eV_above_it_on_the_structures_mesh": [["Mo to 7 Mo; C to 2 Mo (×4); H to 1 Mo; C to 1 Mo (×5)", 0.0], ["Mo to 7 Mo; C to 2 Mo (×4); H to 1 Mo; C to 1 Mo (×6); C to 4 Mo", 0.05], ["Mo to 7 Mo; C to 2 Mo (×3); C to 1 Mo (×6)", 0.24], ["Mo to 7 Mo; C to 1 Mo (×6); C to 2 Mo (×4)", 0.38]], "structure_Å": "Mo1 0.00 0.00 1.00; C2 -1.81 -2.51 1.73; H3 -1.89 -3.60 1.81; C4 -3.08 -1.80 1.57; H5 -3.98 -2.37 1.96; C6 -3.09 -0.37 1.86; H7 -4.08 0.10 1.96; C8 -1.96 0.25 2.52; H9 -2.13 1.21 3.03; C10 -0.83 -0.54 2.95; H11 -0.21 -0.20 3.77; C12 -0.68 -1.86 2.40; H13 0.07 -2.51 2.88; C14 0.76 1.92 1.70; C15 -0.07 3.15 1.75; H16 -1.14 3.00 1.97; C17 0.48 4.42 2.20; H18 -0.18 5.13 2.72; C19 1.90 4.54 2.39; H20 2.30 5.50 2.73; C21 2.71 3.41 2.36; H22 3.74 3.48 2.70; C23 2.15 2.12 2.11; H24 2.70 1.26 2.52; Mo(s) -0.05 -0.16 -1.59; Mo(s) -2.33 -1.50 -0.52; Mo(s) 2.15 -1.47 -0.68; Mo(s) -0.05 2.46 -0.62; Mo(s) 2.23 1.11 0.08; Mo(s) -0.04 -2.76 0.15; Mo(s) -2.32 1.08 0.16; Mo(s) -4.69 -2.82 0.06; Mo(s) -0.05 5.00 0.11"}, "notes_on_the_results": {"doubts": ["It has a ring that lies on the slab, and holds its Mo by only one carbon, so it's well on the way to splitting."]}, "run_times": ["a search for a fragment's poses with the learned potential PET-MAD (132 atoms): 1,417 s on 16 vCPUs (AMD EPYC).", "relaxations with a learned potential, and not DFT (132 atoms): 41 s on one shared H100.", "rev-vdW-DF2 relaxation of a slab, 5 runs (108 to 132 atoms): 110 to 1,688 s each on 16 vCPUs (AMD EPYC, Intel Xeon).", "rev-vdW-DF2 single point on a slab, with a search for lower electronic states, 4 runs (108 to 132 atoms): 54 to 759 s each on 16 vCPUs (AMD EPYC).", "r²SCAN+rVV10 single point on a slab, with a search for lower electronic states, 2 runs (108 to 132 atoms): 330 to 407 s each on 16 vCPUs (AMD EPYC, Intel Xeon).", "optB88-vdW single point on a slab, with a search for lower electronic states, 2 runs (108 to 132 atoms): 64 to 171 s each on 16 vCPUs (AMD EPYC, Intel Xeon).", "RPBE single point on a slab, with a search for lower electronic states, 2 runs (108 to 132 atoms): 70 to 88 s each on 16 vCPUs (AMD EPYC).", "rev-vdW-DF2 force constants of an adsorbate by finite differences in the DFT code, 4 runs (132 atoms): 1,442 to 4,325 s each on 16 vCPUs (AMD EPYC, Intel Xeon)."]}